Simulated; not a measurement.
{"formula": "RbPt2S3", "space_group": "R-3m", "property": "point defect", "of": {"defect": "interstitial H"}, "method": {"name": "HSE06 supercell at one k-point, with the atoms held where r²SCAN left them after a search in PBEsol, and corrected for its size", "program": "VASP 6.6.1, with our DFT code for the band gap and the permittivities, and pydefect 0.10.1 for the correction", "known_error": "Hydrogen's levels were 0.09 eV from measured ones on average in eight semiconductors."}, "notes": ["Charges from +1 to −1 were calculated, in a supercell of 48 atoms whose images lie 10.6 Å apart. There, at one mean-value k-point, away from Γ, VASP relaxed twelve defect structures with PBEsol, and then, with r²SCAN, the best at each charge that the defect held. A relaxation stops, often at its first step in the second functional, once it is predicted to gain under 4 meV more in the first or 8 meV in the second, and that gain is counted. One that runs out of steps may have up to 50 meV left. The size correction (after Kumagai and Oba) uses a static permittivity of 5.3 to 12.5 by axis.", "Only its likeliest places were calculated, so a lower one may have been missed. Only the nearest neighbours are listed, so longer bonds may be left out.", "The remaining notes are on the crystal's structure and ground state.", "The gap in r²SCAN is typically 20 to 30% too narrow, by our tests.", "With spin–orbit coupling a gap in r²SCAN is usually too narrow, so it needn't be nearer the real one than the gap without."], "values": {"host_band_gap_eV": 2.17, "stable_charges": [1, 0, -1], "transition_levels": [{"charges": "+1/0", "above_valence_band_eV": 0.85, "below_conduction_band_eV": 1.32}, {"charges": "0/-1", "above_valence_band_eV": 1.68, "below_conduction_band_eV": 0.49}]}, "structure": {"cell": {"a": 7.096, "c": 20.192}, "sites": [["Rb", "6c", 0, 0, 0.194], ["Pt", "3a", 0, 0, 0], ["Pt", "9e", 0.5, 0, 0], ["S", "18h", 0.1628, 0.8372, 0.6086]], "relaxed_in": "r²SCAN", "starting_structure": "a calculated one from the Materials Cloud three-dimensional crystals database, as copied in the data set Massive Atomic Diversity"}, "ground_state": {"method": "r²SCAN", "program": "our DFT code", "energy_above_hull_meV_per_atom": 0, "magnetic_order": "none"}, "notes_on_the_results": {"notes": ["VASP then ran HSE06 on three of the defect's structures and on the perfect cell, with the atoms held. Those are the states that were stable in r²SCAN or might become so, and the hybrid hasn't tested any other charge. The valence-band top is the perfect cell's highest level, moved by r²SCAN's step from its k-point to the true top, and the gap of 2.2 eV is HSE06's by our DFT code. These values leave out spin–orbit coupling, which narrows the ground state's gap by 0.10 eV.", "As the Fermi level rises through the gap, the defect's charge goes from +1 to 0, then −1. (+1/0) lies 0.85 eV above the valence-band top and 1.32 eV below the conduction-band bottom. (0/−1) lies 1.68 eV above the valence-band top and 0.49 eV below the conduction-band bottom.", "Counting from the valence-band top, the study from r²SCAN's energies, in the same gap, has (+1/0) at 1.13 eV; (0/−1) at 1.69 eV.", "At a charge of +1, it has 2 Pt at 1.77 Å. At a charge of 0, with one unpaired electron and 81% of the atoms' spin on one Pt and one S, it has 1 S at 1.36 Å. At a charge of −1, it has 1 S at 1.37 Å."]}, "run_times": {"this_property": ["Our DFT code, r²SCAN single point (12 atoms, 50 k-points): 7 s on 4 vCPUs (AMD EPYC).", "Our DFT code, HSE06 single point with band energies (12 atoms, 4×4×4 k-mesh, bands at 1 k-point): 53 s on 16 vCPUs (AMD EPYC).", "Our DFT code, r²SCAN single point with band energies (12 atoms, 4×4×4 k-mesh, bands at 4 k-points): 9 s on 4 vCPUs (AMD EPYC).", "Our DFT code, r²SCAN DFPT Γ-point phonons, permittivity and Born charges with their ground state (12 atoms, 108 k-points, further k-points of its own for the field's response): 54 s on 16 vCPUs (AMD EPYC).", "pydefect, finite-size charge corrections, 14 runs: 2 to 3 s each on 4 vCPUs (AMD EPYC), summing to 29 s.", "Its runs, timed or not, include those on the perfect crystal, and the semilocal search for the defect's structures."]}}